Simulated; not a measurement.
{"formula": "AgBi2F8", "space_group": "C2/m", "property": "band gap", "method": {"name": "HSE06, without phonons or spin–orbit coupling, but for the values that name the coupling", "program": "dft", "known_error": "We have no test on such magnets, and in our tests on 44 magnetic insulators of 3d metals HSE06 missed the measured gap by 0.7 eV on average."}, "notes": ["Whether the gap is direct is judged in the zone of the magnetic cell, which is twice as large as the crystal's primitive cell and folds its bands.", "That is with the moments along c, and is only an estimate, since a magnet's band edges may be other states in the two methods.", "The remaining notes are on the crystal's structure and ground state.", "r²SCAN can choose the wrong magnetic order, or give one to a crystal that really has none."], "values": {"band_gap_eV": 2.14, "gap_type": "indirect", "least_direct_gap_eV": 2.21, "band_gap_with_spin_orbit_eV": 2.13, "sizes_of_the_largest_moments_within_atomic_spheres_μB": {"Ag": 0.62, "F": 0.1}}, "structure": {"cell": {"a": 7.076, "b": 10.214, "c": 4.457, "beta": 108.05}, "sites": [["Ag", "2a", 0, 0, 0], ["Bi", "4h", 0, 0.308, 0.5], ["F", "4g", 0, 0.2183, 0], ["F", "4i", 0.3151, 0, 0.1731], ["F", "8j", 0.1977, 0.1392, 0.6066]], "relaxed_in": "r²SCAN", "starting_structure": "a calculated one from the Alexandria database"}, "ground_state": {"method": "r²SCAN", "program": "dft", "energy_above_hull_meV_per_atom": 80, "band_gap_eV": 0.99, "band_gap_with_spin_orbit_eV": 0.98, "magnetic_order": "antiferromagnetic"}, "notes_on_the_results": {"notes": ["The gap with spin–orbit coupling is HSE06's, less the 0.01 eV that the coupling takes from the gap in r²SCAN on this structure."]}, "run_times": {"this_property": ["HSE06 single point with band energies (22 atoms, 24 k-points, bands at 3 k-points, spin-polarised): 45 s on 16 vCPUs (AMD EPYC)."]}}